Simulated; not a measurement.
{"material": "amorphous Hf₀.₈Zn₀.₂O₁.₈ on GaN", "family": "amorphous insulators on GaN and silicon carbide", "design": {"channel": "GaN", "host": "Hf", "guest": "Zn", "share": 0.2, "nitrogen": 0}, "what": "one periodic stack of amorphous Hf₀.₈Zn₀.₂O₁.₈ and GaN(0001), with two interfaces", "formula": "Ga120Hf32Zn8H18N120O81", "method": "Quenched from the melt with the learned potential PET-MAD, and partly relaxed in r²SCAN with the channel's inner planes held. The barriers use this stack's line-up, HSE06 edges for the channel, and dielectric-dependent PBE0 edges for the vibrating glass. The channel is two mirrored halves, whose backs are capped with hydrogen and face each other across a gap.", "check_against_measurements": {"summary": "Barriers for holes were compared with 18 photoemission values from three groups, mostly of simple oxides on GaN. A change of insulator within one group's values was 0.63 eV off, against 1.03 eV for predicting no change, but among the metal oxides alone it was hardly better than predicting no change. Barriers for electrons failed the same check (1.6 eV off, no better than no change), and oxynitrides, the interface's own dipole and the other properties are unchecked.", "properties": {"barrier for holes": {"bar": "missed, with an error in a change of 0.63 eV, where 0.5 was allowed and predicting no change gives 1.03", "least_change_taken_as_resolved": "0.65 eV"}}, "failed": {"barrier for electrons": "an error in a change of 1.63 eV, against a bar of 0.50 and 1.60 for predicting no change"}}, "known_limit": "Against 12 measured cases on GaN and SiC, ten of this method's conduction edges were within about 0.8 eV, as often high as low. MgO's was about 3 eV too low, and that of an oxide of Al and Ti 1.5 eV too high. So a change in the barrier for electrons between insulators was no better than predicting none.", "caveats": ["By our own rule, a cell is partly crystallised if its cations' strongest Bragg peak is over half a perfect crystal's. Glassy ones have 0.15 to 0.4 of it, and some lie between.", "The hybrid's gaps of these glasses can miss those of real films by about 2 eV either way. Silica's is 9.9 eV against a measured 8.9 (Afanas'ev and Stesmans, 2000), and MgO's barriers on GaN are 2.3 eV for holes and 0.1 for electrons, against a measured 1.2 and 2.8 (Supardan and colleagues, 2019)."], "against_photoemission": "This very pair wasn't compared. In the check's HfO₂ on GaN, the barrier for holes is 0.31 eV above the median of 2 series of measurements (whose values span 1.3 eV). This design may miss by another amount.", "quench_ps": 13.8, "partly_crystallised": false, "strongest_bragg_peak_of_the_cations": 0.328, "barriers_ev": {"electrons": 1.647, "holes": 1.077}, "r2scan_gap_at_one_k_point_ev": 2.291, "largest_force_left_ev_angstrom": 0.092, "structure_from_learned_potential": {"lattice_angstrom": [[9.567, 5.524, 0.0], [-9.567, 5.524, 0.0], [0.0, 0.0, 46.867]], "sites_fractional": [["Ga", 0.9955, 0.4972, 0.5998], ["Ga", 0.1619, 0.8332, 0.5977], ["Ga", 0.997, 0.9997, 0.5989], ["Ga", 0.1623, 0.3319, 0.5984], ["Ga", 0.3295, 0.6659, 0.5978], ["Ga", 0.3293, 0.1635, 0.5976], ["Ga", 0.4969, 0.4976, 0.5967], ["Ga", 0.6623, 0.8316, 0.6], ["Ga", 0.498, 0.9985, 0.5982], ["Ga", 0.6636, 0.333, 0.5984], ["Ga", 0.8289, 0.665, 0.5988], ["Ga", 0.8279, 0.1647, 0.5985], ["N", 0.1613, 0.6649, 0.5855], ["N", 0.3314, 0.9983, 0.5847], ["N", 0.1632, 0.1661, 0.5846], ["N", 0.3281, 0.4985, 0.5847], ["N", 0.4973, 0.8315, 0.5847], ["N", 0.4966, 0.3304, 0.5845], ["N", 0.663, 0.6669, 0.5851], ["N", 0.8288, 0.9975, 0.5859], ["N", 0.663, 0.1648, 0.5848], ["N", 0.8318, 0.5002, 0.585], ["N", 0.9959, 0.8331, 0.5851], ["N", 0.9955, 0.3306, 0.5852], ["Ga", 0.1656, 0.666, 0.5434], ["Ga", 0.3334, 0.9998, 0.5431], ["Ga", 0.1661, 0.1667, 0.5431], ["Ga", 0.3324, 0.4997, 0.5431], ["Ga", 0.5002, 0.8331, 0.5433], ["Ga", 0.4999, 0.3327, 0.543], ["Ga", 0.6666, 0.6674, 0.5434], ["Ga", 0.8326, 0.9995, 0.5437], ["Ga", 0.6664, 0.1664, 0.5432], ["Ga", 0.8336, 0.5003, 0.5435], ["Ga", 0.9993, 0.8334, 0.5433], ["Ga", 0.9995, 0.3331, 0.5435], ["N", 0.0, 0.5, 0.5296], ["N", 0.1667, 0.8333, 0.5296], ["N", 0.0, 0.0, 0.5296], ["N", 0.1667, 0.3333, 0.5296], ["N", 0.3333, 0.6667, 0.5296], ["N", 0.3333, 0.1667, 0.5296], ["N", 0.5, 0.5, 0.5296], ["N", 0.6667, 0.8333, 0.5296], ["N", 0.5, 0.0, 0.5296], ["N", 0.6667, 0.3333, 0.5296], ["N", 0.8333, 0.6667, 0.5296], ["N", 0.8333, 0.1667, 0.5296], ["Ga", 0.0, 0.5, 0.4878], ["Ga", 0.1667, 0.8333, 0.4878], ["Ga", 0.0, 0.0, 0.4878], ["Ga", 0.1667, 0.3333, 0.4878], ["Ga", 0.3333, 0.6667, 0.4878], ["Ga", 0.3333, 0.1667, 0.4878], ["Ga", 0.5, 0.5, 0.4878], ["Ga", 0.6667, 0.8333, 0.4878], ["Ga", 0.5, 0.0, 0.4878], ["Ga", 0.6667, 0.3333, 0.4878], ["Ga", 0.8333, 0.6667, 0.4878], ["Ga", 0.8333, 0.1667, 0.4878], ["N", 0.1667, 0.6667, 0.4742], ["N", 0.3333, 1.0, 0.4742], ["N", 0.1667, 0.1667, 0.4742], ["N", 0.3333, 0.5, 0.4742], ["N", 0.5, 0.8333, 0.4742], ["N", 0.5, 0.3333, 0.4742], ["N", 0.6667, 0.6667, 0.4742], ["N", 0.8333, 1.0, 0.4742], ["N", 0.6667, 0.1667, 0.4742], ["N", 0.8333, 0.5, 0.4742], ["N", 0.0, 0.8333, 0.4742], ["N", 1.0, 0.3333, 0.4742], ["Ga", 0.1667, 0.6667, 0.4324], ["Ga", 0.3333, 1.0, 0.4324], ["Ga", 0.1667, 0.1667, 0.4324], ["Ga", 0.3333, 0.5, 0.4324], ["Ga", 0.5, 0.8333, 0.4324], ["Ga", 0.5, 0.3333, 0.4324], ["Ga", 0.6667, 0.6667, 0.4324], ["Ga", 0.8333, 1.0, 0.4324], ["Ga", 0.6667, 0.1667, 0.4324], ["Ga", 0.8333, 0.5, 0.4324], ["Ga", 0.0, 0.8333, 0.4324], ["Ga", 1.0, 0.3333, 0.4324], ["N", 0.0, 0.5, 0.4188], ["N", 0.1667, 0.8333, 0.4188], ["N", 0.0, 0.0, 0.4188], ["N", 0.1667, 0.3333, 0.4188], ["N", 0.3333, 0.6667, 0.4188], ["N", 0.3333, 0.1667, 0.4188], ["N", 0.5, 0.5, 0.4188], ["N", 0.6667, 0.8333, 0.4188], ["N", 0.5, 0.0, 0.4188], ["N", 0.6667, 0.3333, 0.4188], ["N", 0.8333, 0.6667, 0.4188], ["N", 0.8333, 0.1667, 0.4188], ["Ga", 0.0, 0.5, 0.377], ["Ga", 0.1667, 0.8333, 0.377], ["Ga", 0.0, 0.0, 0.377], ["Ga", 0.1667, 0.3333, 0.377], ["Ga", 0.3333, 0.6667, 0.377], ["Ga", 0.3333, 0.1667, 0.377], ["Ga", 0.5, 0.5, 0.377], ["Ga", 0.6667, 0.8333, 0.377], ["Ga", 0.5, 0.0, 0.377], ["Ga", 0.6667, 0.3333, 0.377], ["Ga", 0.8333, 0.6667, 0.377], ["Ga", 0.8333, 0.1667, 0.377], ["N", 0.1667, 0.6667, 0.3633], ["N", 0.3333, 1.0, 0.3633], ["N", 0.1667, 0.1667, 0.3633], ["N", 0.3333, 0.5, 0.3633], ["N", 0.5, 0.8333, 0.3633], ["N", 0.5, 0.3333, 0.3633], ["N", 0.6667, 0.6667, 0.3633], ["N", 0.8333, 1.0, 0.3633], ["N", 0.6667, 0.1667, 0.3633], ["N", 0.8333, 0.5, 0.3633], ["N", 0.0, 0.8333, 0.3633], ["N", 1.0, 0.3333, 0.3633], ["H", 0.3333, 1.0, 0.3416], ["H", 0.1667, 0.1667, 0.3416], ["H", 0.3333, 0.5, 0.3416], ["H", 0.5, 0.8333, 0.3416], ["H", 0.6667, 0.6667, 0.3416], ["H", 0.6667, 0.1667, 0.3416], ["H", 0.8333, 0.5, 0.3416], ["H", 0.0, 0.8333, 0.3416], ["H", 1.0, 0.3333, 0.3416], ["Ga", 0.0012, 0.5018, 0.9985], ["Ga", 0.1662, 0.8331, 0.0011], ["Ga", 0.0018, 0.005, 0.0009], ["Ga", 0.1644, 0.3337, 0.0003], ["Ga", 0.3323, 0.6703, 1.0], ["Ga", 0.3349, 0.1695, 0.0005], ["Ga", 0.4986, 0.4981, 0.0004], ["Ga", 0.6659, 0.8322, 0.0004], ["Ga", 0.5021, 0.004, 0.9993], ["Ga", 0.6656, 0.3367, 0.0], ["Ga", 0.8311, 0.6677, 0.0009], ["Ga", 0.8323, 0.1713, 0.9988], ["N", 0.1651, 0.6664, 0.014], ["N", 0.334, 1.0, 0.013], ["N", 0.1672, 0.1697, 0.0146], ["N", 0.3318, 0.5024, 0.0127], ["N", 0.5005, 0.8362, 0.0134], ["N", 0.5002, 0.3344, 0.0146], ["N", 0.6655, 0.6671, 0.0145], ["N", 0.8319, 0.0028, 0.0124], ["N", 0.6662, 0.1688, 0.0137], ["N", 0.8358, 0.5029, 0.0128], ["N", 0.9994, 0.8355, 0.0139], ["N", 0.9986, 0.3356, 0.0135], ["Ga", 0.1662, 0.666, 0.0554], ["Ga", 0.3339, 0.0002, 0.0551], ["Ga", 0.167, 0.1673, 0.0556], ["Ga", 0.3331, 0.5003, 0.055], ["Ga", 0.5001, 0.8339, 0.0552], ["Ga", 0.5003, 0.3335, 0.0556], ["Ga", 0.6665, 0.6666, 0.0556], ["Ga", 0.8331, 0.0008, 0.0549], ["Ga", 0.6668, 0.1669, 0.0551], ["Ga", 0.8341, 0.5002, 0.055], ["Ga", 0.9999, 0.8336, 0.0555], ["Ga", 0.9997, 0.3337, 0.0551], ["N", 0.0, 0.5, 0.0691], ["N", 0.1667, 0.8333, 0.0691], ["N", 0.0, 0.0, 0.0691], ["N", 0.1667, 0.3333, 0.0691], ["N", 0.3333, 0.6667, 0.0691], ["N", 0.3333, 0.1667, 0.0691], ["N", 0.5, 0.5, 0.0691], ["N", 0.6667, 0.8333, 0.0691], ["N", 0.5, 0.0, 0.0691], ["N", 0.6667, 0.3333, 0.0691], ["N", 0.8333, 0.6667, 0.0691], ["N", 0.8333, 0.1667, 0.0691], ["Ga", 0.0, 0.5, 0.1108], ["Ga", 0.1667, 0.8333, 0.1108], ["Ga", 0.0, 0.0, 0.1108], ["Ga", 0.1667, 0.3333, 0.1108], ["Ga", 0.3333, 0.6667, 0.1108], ["Ga", 0.3333, 0.1667, 0.1108], ["Ga", 0.5, 0.5, 0.1108], ["Ga", 0.6667, 0.8333, 0.1108], ["Ga", 0.5, 0.0, 0.1108], ["Ga", 0.6667, 0.3333, 0.1108], ["Ga", 0.8333, 0.6667, 0.1108], ["Ga", 0.8333, 0.1667, 0.1108], ["N", 0.1667, 0.6667, 0.1245], ["N", 0.3333, 1.0, 0.1245], ["N", 0.1667, 0.1667, 0.1245], ["N", 0.3333, 0.5, 0.1245], ["N", 0.5, 0.8333, 0.1245], ["N", 0.5, 0.3333, 0.1245], ["N", 0.6667, 0.6667, 0.1245], ["N", 0.8333, 1.0, 0.1245], ["N", 0.6667, 0.1667, 0.1245], ["N", 0.8333, 0.5, 0.1245], ["N", 0.0, 0.8333, 0.1245], ["N", 1.0, 0.3333, 0.1245], ["Ga", 0.1667, 0.6667, 0.1662], ["Ga", 0.3333, 1.0, 0.1662], ["Ga", 0.1667, 0.1667, 0.1662], ["Ga", 0.3333, 0.5, 0.1662], ["Ga", 0.5, 0.8333, 0.1662], ["Ga", 0.5, 0.3333, 0.1662], ["Ga", 0.6667, 0.6667, 0.1662], ["Ga", 0.8333, 1.0, 0.1662], ["Ga", 0.6667, 0.1667, 0.1662], ["Ga", 0.8333, 0.5, 0.1662], ["Ga", 0.0, 0.8333, 0.1662], ["Ga", 1.0, 0.3333, 0.1662], ["N", 0.0, 0.5, 0.1799], ["N", 0.1667, 0.8333, 0.1799], ["N", 0.0, 0.0, 0.1799], ["N", 0.1667, 0.3333, 0.1799], ["N", 0.3333, 0.6667, 0.1799], ["N", 0.3333, 0.1667, 0.1799], ["N", 0.5, 0.5, 0.1799], ["N", 0.6667, 0.8333, 0.1799], ["N", 0.5, 0.0, 0.1799], ["N", 0.6667, 0.3333, 0.1799], ["N", 0.8333, 0.6667, 0.1799], ["N", 0.8333, 0.1667, 0.1799], ["Ga", 0.0, 0.5, 0.2217], ["Ga", 0.1667, 0.8333, 0.2217], ["Ga", 0.0, 0.0, 0.2217], ["Ga", 0.1667, 0.3333, 0.2217], ["Ga", 0.3333, 0.6667, 0.2217], ["Ga", 0.3333, 0.1667, 0.2217], ["Ga", 0.5, 0.5, 0.2217], ["Ga", 0.6667, 0.8333, 0.2217], ["Ga", 0.5, 0.0, 0.2217], ["Ga", 0.6667, 0.3333, 0.2217], ["Ga", 0.8333, 0.6667, 0.2217], ["Ga", 0.8333, 0.1667, 0.2217], ["N", 0.1667, 0.6667, 0.2353], ["N", 0.3333, 1.0, 0.2353], ["N", 0.1667, 0.1667, 0.2353], ["N", 0.3333, 0.5, 0.2353], ["N", 0.5, 0.8333, 0.2353], ["N", 0.5, 0.3333, 0.2353], ["N", 0.6667, 0.6667, 0.2353], ["N", 0.8333, 1.0, 0.2353], ["N", 0.6667, 0.1667, 0.2353], ["N", 0.8333, 0.5, 0.2353], ["N", 0.0, 0.8333, 0.2353], ["N", 1.0, 0.3333, 0.2353], ["H", 0.3333, 1.0, 0.2571], ["H", 0.1667, 0.1667, 0.2571], ["H", 0.3333, 0.5, 0.2571], ["H", 0.5, 0.8333, 0.2571], ["H", 0.6667, 0.6667, 0.2571], ["H", 0.6667, 0.1667, 0.2571], ["H", 0.8333, 0.5, 0.2571], ["H", 0.0, 0.8333, 0.2571], ["H", 1.0, 0.3333, 0.2571], ["Hf", 0.483, 0.3572, 0.8907], ["Hf", 0.8275, 0.1577, 0.7237], ["O", 0.7705, 0.0001, 0.8569], ["O", 0.3213, 0.9992, 0.6853], ["O", 0.4611, 0.3351, 0.6928], ["O", 0.8268, 0.6866, 0.961], ["O", 0.1654, 0.7051, 0.8047], ["O", 0.6786, 0.3314, 0.6367], ["O", 0.8336, 0.2013, 0.9597], ["O", 0.1914, 0.1483, 0.7792], ["O", 0.0194, 0.0084, 0.9614], ["Hf", 0.5083, 0.8402, 0.937], ["O", 0.7132, 0.2053, 0.7928], ["Hf", 0.7426, 0.3817, 0.7727], ["O", 0.9948, 0.8393, 0.6877], ["O", 0.1625, 0.507, 0.9101], ["Hf", 0.5408, 0.5073, 0.8271], ["O", 0.8193, 0.1573, 0.6393], ["O", 0.4196, 0.112, 0.8013], ["O", 0.9319, 0.3456, 0.8428], ["O", 0.0352, 0.7502, 0.852], ["O", 0.8282, 0.8121, 0.9122], ["Hf", 0.4721, 0.5128, 0.7121], ["O", 0.2027, 0.6746, 0.6878], ["O", 0.9046, 0.5194, 0.8002], ["Hf", 0.5361, 0.0418, 0.7719], ["O", 0.6623, 0.539, 0.9013], ["Hf", 0.6455, 0.6397, 0.9371], ["Zn", 0.5833, 0.9701, 0.8742], ["O", 0.5122, 0.5014, 0.9619], ["Zn", 0.9524, 0.5126, 0.7214], ["Zn", 0.1633, 0.5094, 0.6618], ["Hf", 0.8479, 0.6913, 0.8744], ["O", 0.6023, 0.4131, 0.7947], ["O", 0.835, 0.9968, 0.8029], ["Hf", 0.0207, 0.6882, 0.7732], ["O", 0.3672, 0.4039, 0.8035], ["O", 0.1214, 0.6448, 0.7421], ["Hf", 0.0094, 0.5521, 0.838], ["Zn", 0.7803, 0.3184, 0.8722], ["O", 0.1591, 0.1665, 0.6824], ["O", 0.1475, 0.0061, 0.9149], ["O", 0.3452, 0.783, 0.9074], ["O", 0.8407, 0.5126, 0.8633], ["O", 0.633, 0.141, 0.8537], ["O", 0.9925, 0.8491, 0.773], ["Hf", 0.9997, 0.8412, 0.9405], ["O", 0.6447, 0.6515, 0.6929], ["O", 0.5444, 0.2239, 0.9043], ["O", 0.8217, 0.0296, 0.6879], ["O", 0.9734, 0.9298, 0.8692], ["Zn", 0.4222, 0.5541, 0.774], ["O", 0.1581, 0.3275, 0.639], ["Hf", 0.6455, 0.9861, 0.6662], ["O", 0.4768, 0.8515, 0.6896], ["Zn", 0.4932, 0.6541, 0.6538], ["Zn", 0.8059, 0.172, 0.8244], ["O", 0.4958, 0.9796, 0.6379], ["O", 0.5613, 0.6732, 0.8013], ["O", 0.8509, 0.3331, 0.741], ["Hf", 0.862, 0.9973, 0.8937], ["O", 0.8197, 0.6696, 0.6373], ["O", 0.7187, 0.7008, 0.8447], ["O", 0.6694, 0.989, 0.9111], ["Hf", 0.9921, 0.0255, 0.7756], ["O", 0.3278, 0.1744, 0.9622], ["O", 0.1736, 0.8535, 0.6376], ["O", 0.6568, 0.0268, 0.7433], ["O", 0.3372, 0.4959, 0.682], ["O", 0.8452, 0.5669, 0.7502], ["O", 0.437, 0.4108, 0.7482], ["O", 0.0302, 0.5065, 0.9583], ["O", 0.536, 0.2164, 0.7502], ["O", 0.6661, 0.3354, 0.9614], ["O", 0.5206, 0.9038, 0.806], ["O", 0.6442, 0.8332, 0.64], ["Hf", 0.1482, 0.9885, 0.6657], ["O", 0.6692, 0.1688, 0.6884], ["Hf", 0.1965, 0.187, 0.9376], ["O", 0.8468, 0.507, 0.6879], ["O", 0.3221, 0.338, 0.9115], ["Hf", 0.1689, 0.6742, 0.9327], ["Hf", 0.9908, 0.1651, 0.6639], ["O", 0.3307, 0.7073, 0.9609], ["Hf", 0.3472, 0.6015, 0.8846], ["O", 0.5271, 0.013, 0.9588], ["Hf", 0.9994, 0.3321, 0.9336], ["Hf", 0.6697, 0.8482, 0.8246], ["Hf", 0.3968, 0.2654, 0.7781], ["Hf", 0.3373, 0.3233, 0.6599], ["O", 0.1383, 0.3096, 0.9608], ["O", 0.4022, 0.6276, 0.7381], ["O", 0.367, 0.8976, 0.7506], ["Hf", 0.3207, 0.8375, 0.6615], ["O", 0.3268, 0.6724, 0.6377], ["O", 0.9934, 0.4714, 0.6389], ["O", 0.4288, 0.4979, 0.8635], ["O", 0.5482, 0.3501, 0.8496], ["O", 0.2166, 0.6107, 0.8525], ["O", 0.8331, 0.3041, 0.9102], ["Zn", 0.4958, 0.1757, 0.705], ["Hf", 0.4581, 0.1416, 0.8425], ["Hf", 0.3369, 0.7878, 0.8291], ["O", 0.005, 0.0154, 0.6385], ["O", 0.953, 0.1063, 0.7428], ["Hf", 0.8232, 0.6708, 0.6775], ["O", 0.3026, 0.1369, 0.8658], ["O", 0.3289, 0.928, 0.8531], ["Hf", 0.8174, 0.3438, 0.663], ["O", 0.6431, 0.8065, 0.9607], ["O", 0.3094, 0.1588, 0.637], ["O", 0.9694, 0.3108, 0.6872], ["O", 0.0449, 0.7382, 0.9079], ["O", 0.4901, 0.781, 0.8557], ["Hf", 0.3186, 0.7414, 0.7252], ["O", 0.5084, 0.678, 0.9135], ["Hf", 0.6581, 0.1996, 0.9357], ["O", 0.1389, 0.8053, 0.9614], ["O", 0.4761, 0.486, 0.6357], ["O", 0.0064, 0.1704, 0.9116], ["Hf", 0.1571, 0.9375, 0.8756]]}, "structure_after_r2scan": {"lattice_angstrom": [[9.567, 5.524, 0.0], [-9.567, 5.524, 0.0], [0.0, 0.0, 46.867]], "sites_fractional": [["Ga", 0.9977, 0.4975, 0.5996], ["Ga", 0.1645, 0.8335, 0.5979], ["Ga", 0.9996, 0.9999, 0.599], ["Ga", 0.1655, 0.333, 0.5985], ["Ga", 0.3314, 0.6663, 0.5976], ["Ga", 0.3319, 0.1643, 0.5976], ["Ga", 0.4995, 0.4979, 0.5966], ["Ga", 0.6645, 0.8314, 0.5998], ["Ga", 0.5003, 0.9987, 0.5983], ["Ga", 0.6662, 0.3333, 0.5987], ["Ga", 0.8317, 0.6654, 0.5995], ["Ga", 0.8306, 0.1653, 0.5984], ["N", 0.1634, 0.6656, 0.5854], ["N", 0.3337, 0.9987, 0.5848], ["N", 0.1655, 0.1666, 0.5846], ["N", 0.3308, 0.4993, 0.5846], ["N", 0.4995, 0.8319, 0.5846], ["N", 0.4993, 0.3307, 0.5845], ["N", 0.6662, 0.6672, 0.5852], ["N", 0.8312, 0.9979, 0.5858], ["N", 0.6654, 0.1651, 0.5849], ["N", 0.8337, 0.5006, 0.5851], ["N", 0.9985, 0.8335, 0.5853], ["N", 0.9982, 0.3309, 0.5851], ["Ga", 0.1658, 0.6662, 0.5435], ["Ga", 0.3338, 0.9999, 0.5432], ["Ga", 0.1663, 0.1668, 0.5433], ["Ga", 0.3326, 0.4997, 0.5431], ["Ga", 0.5004, 0.8333, 0.5433], ["Ga", 0.5002, 0.3328, 0.5431], ["Ga", 0.6672, 0.6675, 0.5435], ["Ga", 0.8329, 0.9995, 0.5438], ["Ga", 0.6665, 0.1665, 0.5433], ["Ga", 0.8337, 0.5004, 0.5437], ["Ga", 0.9995, 0.8333, 0.5435], ["Ga", 0.9998, 0.3331, 0.5435], ["N", 0.0, 0.5, 0.5296], ["N", 0.1667, 0.8333, 0.5296], ["N", 0.0, 0.0, 0.5296], ["N", 0.1667, 0.3333, 0.5296], ["N", 0.3333, 0.6667, 0.5296], ["N", 0.3333, 0.1667, 0.5296], ["N", 0.5, 0.5, 0.5296], ["N", 0.6667, 0.8333, 0.5296], ["N", 0.5, 0.0, 0.5296], ["N", 0.6667, 0.3333, 0.5296], ["N", 0.8333, 0.6667, 0.5296], ["N", 0.8333, 0.1667, 0.5296], ["Ga", 0.0, 0.5, 0.4878], ["Ga", 0.1667, 0.8333, 0.4878], ["Ga", 0.0, 0.0, 0.4878], ["Ga", 0.1667, 0.3333, 0.4878], ["Ga", 0.3333, 0.6667, 0.4878], ["Ga", 0.3333, 0.1667, 0.4878], ["Ga", 0.5, 0.5, 0.4878], ["Ga", 0.6667, 0.8333, 0.4878], ["Ga", 0.5, 0.0, 0.4878], ["Ga", 0.6667, 0.3333, 0.4878], ["Ga", 0.8333, 0.6667, 0.4878], ["Ga", 0.8333, 0.1667, 0.4878], ["N", 0.1667, 0.6667, 0.4742], ["N", 0.3333, 1.0, 0.4742], ["N", 0.1667, 0.1667, 0.4742], ["N", 0.3333, 0.5, 0.4742], ["N", 0.5, 0.8333, 0.4742], ["N", 0.5, 0.3333, 0.4742], ["N", 0.6667, 0.6667, 0.4742], ["N", 0.8333, 1.0, 0.4742], ["N", 0.6667, 0.1667, 0.4742], ["N", 0.8333, 0.5, 0.4742], ["N", 0.0, 0.8333, 0.4742], ["N", 1.0, 0.3333, 0.4742], ["Ga", 0.1667, 0.6667, 0.4324], ["Ga", 0.3333, 1.0, 0.4324], ["Ga", 0.1667, 0.1667, 0.4324], ["Ga", 0.3333, 0.5, 0.4324], ["Ga", 0.5, 0.8333, 0.4324], ["Ga", 0.5, 0.3333, 0.4324], ["Ga", 0.6667, 0.6667, 0.4324], ["Ga", 0.8333, 1.0, 0.4324], ["Ga", 0.6667, 0.1667, 0.4324], ["Ga", 0.8333, 0.5, 0.4324], ["Ga", 0.0, 0.8333, 0.4324], ["Ga", 1.0, 0.3333, 0.4324], ["N", 0.0, 0.5, 0.4188], ["N", 0.1667, 0.8333, 0.4188], ["N", 0.0, 0.0, 0.4188], ["N", 0.1667, 0.3333, 0.4188], ["N", 0.3333, 0.6667, 0.4188], ["N", 0.3333, 0.1667, 0.4188], ["N", 0.5, 0.5, 0.4188], ["N", 0.6667, 0.8333, 0.4188], ["N", 0.5, 0.0, 0.4188], ["N", 0.6667, 0.3333, 0.4188], ["N", 0.8333, 0.6667, 0.4188], ["N", 0.8333, 0.1667, 0.4188], ["Ga", 0.0, 0.5, 0.377], ["Ga", 0.1667, 0.8333, 0.377], ["Ga", 0.0, 0.0, 0.377], ["Ga", 0.1667, 0.3333, 0.377], ["Ga", 0.3333, 0.6667, 0.377], ["Ga", 0.3333, 0.1667, 0.377], ["Ga", 0.5, 0.5, 0.377], ["Ga", 0.6667, 0.8333, 0.377], ["Ga", 0.5, 0.0, 0.377], ["Ga", 0.6667, 0.3333, 0.377], ["Ga", 0.8333, 0.6667, 0.377], ["Ga", 0.8333, 0.1667, 0.377], ["N", 0.1667, 0.6667, 0.3633], ["N", 0.3333, 1.0, 0.3633], ["N", 0.1667, 0.1667, 0.3633], ["N", 0.3333, 0.5, 0.3633], ["N", 0.5, 0.8333, 0.3633], ["N", 0.5, 0.3333, 0.3633], ["N", 0.6667, 0.6667, 0.3633], ["N", 0.8333, 1.0, 0.3633], ["N", 0.6667, 0.1667, 0.3633], ["N", 0.8333, 0.5, 0.3633], ["N", 0.0, 0.8333, 0.3633], ["N", 1.0, 0.3333, 0.3633], ["H", 0.3333, 1.0, 0.3416], ["H", 0.1667, 0.1667, 0.3416], ["H", 0.3333, 0.5, 0.3416], ["H", 0.5, 0.8333, 0.3416], ["H", 0.6667, 0.6667, 0.3416], ["H", 0.6667, 0.1667, 0.3416], ["H", 0.8333, 0.5, 0.3416], ["H", 0.0, 0.8333, 0.3416], ["H", 1.0, 0.3333, 0.3416], ["Ga", 0.0032, 0.5006, 0.9986], ["Ga", 0.167, 0.8316, 0.001], ["Ga", 0.0038, 0.0041, 0.0009], ["Ga", 0.1659, 0.3322, 0.0001], ["Ga", 0.3341, 0.67, 1.0], ["Ga", 0.3364, 0.1687, 0.0006], ["Ga", 0.5004, 0.4974, 0.0003], ["Ga", 0.6671, 0.8311, 0.0004], ["Ga", 0.504, 0.003, 0.9993], ["Ga", 0.6673, 0.336, 0.0005], ["Ga", 0.833, 0.6673, 0.001], ["Ga", 0.8341, 0.1705, 0.999], ["N", 0.1667, 0.6656, 0.014], ["N", 0.3354, 0.9988, 0.0129], ["N", 0.169, 0.1689, 0.0146], ["N", 0.3333, 0.5015, 0.0125], ["N", 0.5021, 0.8356, 0.0135], ["N", 0.5016, 0.3337, 0.0148], ["N", 0.6671, 0.6663, 0.0145], ["N", 0.8337, 0.0018, 0.0125], ["N", 0.6677, 0.1679, 0.0138], ["N", 0.838, 0.5026, 0.0129], ["N", 0.0012, 0.8348, 0.014], ["N", 0.0008, 0.3348, 0.0136], ["Ga", 0.1663, 0.6659, 0.0554], ["Ga", 0.3341, 1.0, 0.055], ["Ga", 0.1672, 0.1673, 0.0557], ["Ga", 0.3332, 0.5002, 0.0548], ["Ga", 0.5003, 0.834, 0.0551], ["Ga", 0.5003, 0.3334, 0.0557], ["Ga", 0.6667, 0.6666, 0.0556], ["Ga", 0.8333, 0.0006, 0.0548], ["Ga", 0.6668, 0.1666, 0.0552], ["Ga", 0.8344, 0.5003, 0.055], ["Ga", 0.0001, 0.8335, 0.0555], ["Ga", 0.0, 0.3337, 0.055], ["N", 0.0, 0.5, 0.0691], ["N", 0.1667, 0.8333, 0.0691], ["N", 0.0, 0.0, 0.0691], ["N", 0.1667, 0.3333, 0.0691], ["N", 0.3333, 0.6667, 0.0691], ["N", 0.3333, 0.1667, 0.0691], ["N", 0.5, 0.5, 0.0691], ["N", 0.6667, 0.8333, 0.0691], ["N", 0.5, 0.0, 0.0691], ["N", 0.6667, 0.3333, 0.0691], ["N", 0.8333, 0.6667, 0.0691], ["N", 0.8333, 0.1667, 0.0691], ["Ga", 0.0, 0.5, 0.1108], ["Ga", 0.1667, 0.8333, 0.1108], ["Ga", 0.0, 0.0, 0.1108], ["Ga", 0.1667, 0.3333, 0.1108], ["Ga", 0.3333, 0.6667, 0.1108], ["Ga", 0.3333, 0.1667, 0.1108], ["Ga", 0.5, 0.5, 0.1108], ["Ga", 0.6667, 0.8333, 0.1108], ["Ga", 0.5, 0.0, 0.1108], ["Ga", 0.6667, 0.3333, 0.1108], ["Ga", 0.8333, 0.6667, 0.1108], ["Ga", 0.8333, 0.1667, 0.1108], ["N", 0.1667, 0.6667, 0.1245], ["N", 0.3333, 1.0, 0.1245], ["N", 0.1667, 0.1667, 0.1245], ["N", 0.3333, 0.5, 0.1245], ["N", 0.5, 0.8333, 0.1245], ["N", 0.5, 0.3333, 0.1245], ["N", 0.6667, 0.6667, 0.1245], ["N", 0.8333, 1.0, 0.1245], ["N", 0.6667, 0.1667, 0.1245], ["N", 0.8333, 0.5, 0.1245], ["N", 0.0, 0.8333, 0.1245], ["N", 1.0, 0.3333, 0.1245], ["Ga", 0.1667, 0.6667, 0.1662], ["Ga", 0.3333, 1.0, 0.1662], ["Ga", 0.1667, 0.1667, 0.1662], ["Ga", 0.3333, 0.5, 0.1662], ["Ga", 0.5, 0.8333, 0.1662], ["Ga", 0.5, 0.3333, 0.1662], ["Ga", 0.6667, 0.6667, 0.1662], ["Ga", 0.8333, 1.0, 0.1662], ["Ga", 0.6667, 0.1667, 0.1662], ["Ga", 0.8333, 0.5, 0.1662], ["Ga", 0.0, 0.8333, 0.1662], ["Ga", 1.0, 0.3333, 0.1662], ["N", 0.0, 0.5, 0.1799], ["N", 0.1667, 0.8333, 0.1799], ["N", 0.0, 0.0, 0.1799], ["N", 0.1667, 0.3333, 0.1799], ["N", 0.3333, 0.6667, 0.1799], ["N", 0.3333, 0.1667, 0.1799], ["N", 0.5, 0.5, 0.1799], ["N", 0.6667, 0.8333, 0.1799], ["N", 0.5, 0.0, 0.1799], ["N", 0.6667, 0.3333, 0.1799], ["N", 0.8333, 0.6667, 0.1799], ["N", 0.8333, 0.1667, 0.1799], ["Ga", 0.0, 0.5, 0.2217], ["Ga", 0.1667, 0.8333, 0.2217], ["Ga", 0.0, 0.0, 0.2217], ["Ga", 0.1667, 0.3333, 0.2217], ["Ga", 0.3333, 0.6667, 0.2217], ["Ga", 0.3333, 0.1667, 0.2217], ["Ga", 0.5, 0.5, 0.2217], ["Ga", 0.6667, 0.8333, 0.2217], ["Ga", 0.5, 0.0, 0.2217], ["Ga", 0.6667, 0.3333, 0.2217], ["Ga", 0.8333, 0.6667, 0.2217], ["Ga", 0.8333, 0.1667, 0.2217], ["N", 0.1667, 0.6667, 0.2353], ["N", 0.3333, 1.0, 0.2353], ["N", 0.1667, 0.1667, 0.2353], ["N", 0.3333, 0.5, 0.2353], ["N", 0.5, 0.8333, 0.2353], ["N", 0.5, 0.3333, 0.2353], ["N", 0.6667, 0.6667, 0.2353], ["N", 0.8333, 1.0, 0.2353], ["N", 0.6667, 0.1667, 0.2353], ["N", 0.8333, 0.5, 0.2353], ["N", 0.0, 0.8333, 0.2353], ["N", 1.0, 0.3333, 0.2353], ["H", 0.3333, 1.0, 0.2571], ["H", 0.1667, 0.1667, 0.2571], ["H", 0.3333, 0.5, 0.2571], ["H", 0.5, 0.8333, 0.2571], ["H", 0.6667, 0.6667, 0.2571], ["H", 0.6667, 0.1667, 0.2571], ["H", 0.8333, 0.5, 0.2571], ["H", 0.0, 0.8333, 0.2571], ["H", 1.0, 0.3333, 0.2571], ["Hf", 0.4887, 0.3568, 0.8909], ["Hf", 0.8332, 0.148, 0.7241], ["O", 0.7799, 0.0024, 0.8541], ["O", 0.3282, 0.9991, 0.6853], ["O", 0.4698, 0.3345, 0.6924], ["O", 0.8309, 0.6873, 0.9613], ["O", 0.1777, 0.6988, 0.8052], ["O", 0.6823, 0.3309, 0.637], ["O", 0.8376, 0.1996, 0.96], ["O", 0.2043, 0.1429, 0.7774], ["O", 0.0252, 0.0061, 0.9617], ["Hf", 0.5123, 0.839, 0.9364], ["O", 0.723, 0.1985, 0.7937], ["Hf", 0.7563, 0.3777, 0.7733], ["O", 0.0065, 0.8425, 0.6882], ["O", 0.1667, 0.5042, 0.9108], ["Hf", 0.5488, 0.5002, 0.8271], ["O", 0.8254, 0.1582, 0.639], ["O", 0.4296, 0.1086, 0.8015], ["O", 0.9382, 0.3457, 0.8457], ["O", 0.0422, 0.7463, 0.852], ["O", 0.8312, 0.8133, 0.9122], ["Hf", 0.4877, 0.5133, 0.7124], ["O", 0.2109, 0.675, 0.6878], ["O", 0.9183, 0.5115, 0.8002], ["Hf", 0.5442, 0.0356, 0.7724], ["O", 0.6684, 0.5382, 0.9018], ["Hf", 0.6504, 0.6395, 0.9373], ["Zn", 0.5887, 0.9621, 0.8734], ["O", 0.5186, 0.5004, 0.9621], ["Zn", 0.9636, 0.4988, 0.7212], ["Zn", 0.1646, 0.5068, 0.6625], ["Hf", 0.8546, 0.6891, 0.8746], ["O", 0.6157, 0.4097, 0.7952], ["O", 0.8503, 0.9539, 0.7997], ["Hf", 0.0405, 0.6775, 0.7721], ["O", 0.3754, 0.392, 0.8038], ["O", 0.1367, 0.626, 0.742], ["Hf", 0.0187, 0.55, 0.8384], ["Zn", 0.7801, 0.3213, 0.8738], ["O", 0.1665, 0.169, 0.6823], ["O", 0.1552, 0.0032, 0.9151], ["O", 0.3478, 0.7817, 0.9077], ["O", 0.8456, 0.5118, 0.8631], ["O", 0.6354, 0.1383, 0.8558], ["O", 0.025, 0.8435, 0.7675], ["Hf", 0.0029, 0.8402, 0.9401], ["O", 0.6652, 0.6511, 0.6955], ["O", 0.5501, 0.2256, 0.9054], ["O", 0.8291, 0.0302, 0.6871], ["O", 0.9797, 0.9246, 0.8695], ["Zn", 0.4288, 0.5442, 0.7738], ["O", 0.1653, 0.3312, 0.639], ["Hf", 0.6521, 0.9859, 0.6657], ["O", 0.4846, 0.8513, 0.6895], ["Zn", 0.4915, 0.6528, 0.6534], ["Zn", 0.8026, 0.1763, 0.8284], ["O", 0.5019, 0.9802, 0.6379], ["O", 0.5564, 0.6635, 0.8023], ["O", 0.8622, 0.3228, 0.742], ["Hf", 0.8672, 0.9965, 0.8924], ["O", 0.8298, 0.6699, 0.638], ["O", 0.725, 0.6948, 0.8444], ["O", 0.6765, 0.9826, 0.9102], ["Hf", 0.0083, 0.0095, 0.772], ["O", 0.3311, 0.174, 0.9624], ["O", 0.1801, 0.8548, 0.6377], ["O", 0.6651, 0.0185, 0.7441], ["O", 0.3523, 0.5011, 0.6824], ["O", 0.8603, 0.5582, 0.7501], ["O", 0.4558, 0.4109, 0.7483], ["O", 0.0348, 0.5034, 0.9587], ["O", 0.546, 0.2097, 0.7503], ["O", 0.6713, 0.3349, 0.962], ["O", 0.5342, 0.9029, 0.8069], ["O", 0.6472, 0.8308, 0.6398], ["Hf", 0.1567, 0.991, 0.6659], ["O", 0.6779, 0.1675, 0.6887], ["Hf", 0.2007, 0.184, 0.9372], ["O", 0.8572, 0.5043, 0.6884], ["O", 0.3267, 0.3376, 0.9115], ["Hf", 0.1732, 0.6716, 0.9328], ["Hf", 0.9989, 0.1671, 0.6637], ["O", 0.3353, 0.7079, 0.961], ["Hf", 0.3526, 0.594, 0.8847], ["O", 0.5333, 0.0116, 0.9589], ["Hf", 0.0038, 0.3297, 0.9337], ["Hf", 0.6851, 0.8421, 0.8229], ["Hf", 0.4089, 0.2606, 0.7777], ["Hf", 0.3457, 0.3256, 0.6601], ["O", 0.1414, 0.3054, 0.9608], ["O", 0.4155, 0.6251, 0.738], ["O", 0.3745, 0.8868, 0.7518], ["Hf", 0.326, 0.8372, 0.6616], ["O", 0.3281, 0.6717, 0.6375], ["O", 0.9965, 0.4721, 0.6385], ["O", 0.4361, 0.4929, 0.8635], ["O", 0.5535, 0.3434, 0.8502], ["O", 0.2234, 0.6052, 0.8531], ["O", 0.8373, 0.3033, 0.911], ["Zn", 0.5057, 0.1755, 0.7051], ["Hf", 0.461, 0.1354, 0.8429], ["Hf", 0.3489, 0.7817, 0.8296], ["O", 0.0122, 0.0171, 0.6384], ["O", 0.9618, 0.0963, 0.7411], ["Hf", 0.8379, 0.6704, 0.6783], ["O", 0.3069, 0.1309, 0.8662], ["O", 0.3351, 0.9216, 0.8528], ["Hf", 0.8229, 0.343, 0.6627], ["O", 0.6447, 0.8046, 0.9609], ["O", 0.3169, 0.1618, 0.637], ["O", 0.9822, 0.3165, 0.6865], ["O", 0.0471, 0.7353, 0.9078], ["O", 0.495, 0.7723, 0.8572], ["Hf", 0.3321, 0.7374, 0.7249], ["O", 0.5094, 0.6727, 0.9142], ["Hf", 0.6631, 0.1994, 0.9365], ["O", 0.1388, 0.801, 0.9615], ["O", 0.4823, 0.487, 0.6355], ["O", 0.0085, 0.1648, 0.9117], ["Hf", 0.1637, 0.9311, 0.8758]]}, "definitions": "The barrier for holes is the channel's valence edge less the insulator's, and that for electrons is the insulator's conduction edge less the channel's. By our own rule, the glass's valence edge passes over one filled level for every 20 anions, which in oxides usually puts it 0.2 to 0.7 eV under the highest, and with nitrogen can put it further. Its conduction edge passes over up to as many empty levels that are spread over fewer than ten atoms.", "run_times": ["r²SCAN and HSE06 on the channel's crystal (4 atoms): 11 s on 16 vCPUs (Intel Xeon).", "melt, quench and vibrations of the glass with PET-MAD, 6 runs (98 atoms): 1,571 to 3,430 s each on 4 vCPUs (AMD EPYC).", "r²SCAN relaxation of the glass in the DFT code, 6 runs (98 atoms): 182 to 268 s each on 16 vCPUs (AMD EPYC, Intel Xeon).", "levels of the glass in the DFT code, once with HSE06 and twice with dielectric-dependent PBE0, 6 runs (98 atoms): 404 to 908 s each on 16 vCPUs (AMD EPYC, Intel Xeon).", "melt and quench of the insulator on the channel with PET-MAD, 10 runs (289 atoms): 1,062 to 3,374 s each on 16 vCPUs (AMD EPYC, Intel Xeon).", "r²SCAN relaxation of the stack in the DFT code, 10 runs (379 atoms): 439 to 1,462 s each on 16 vCPUs (AMD EPYC, Intel Xeon)."]}